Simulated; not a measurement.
{"formula": "Cs2CO3", "space_group": "P2_1/c", "property": "elastic stiffness", "method": {"name": "r²SCAN, from the stresses under strains of about 1% with the atoms relaxed, at 0 K", "program": "dft", "known_error": "In our tests of r²SCAN on semiconductors and insulators without moments, the bulk modulus was typically 6% from the measured one (167 crystals), and the shear modulus 4%, mostly too high (57)."}, "notes": ["The constants are the independent ones, in Voigt's notation, with x along a and y in the plane of a and b.", "The first three moduli are a polycrystal's, as Hill's means of Reuss's and Voigt's bounds, and they give the sound speeds and the Debye temperature. The hydrostatic bulk modulus is a single crystal's, in the limit of zero pressure. The minimum conductivity is Cahill's estimate of what vibrations alone would carry in the same solid fully disordered, at high temperature, and isn't the crystal's.", "An elastically stable crystal can still have unstable vibrations.", "The remaining notes are on the crystal's structure and ground state.", "The gap in r²SCAN is typically 20 to 30% too narrow, by our tests."], "values": {"bulk_modulus_GPa": 22.4, "shear_modulus_GPa": 9.3, "young_modulus_GPa": 24.4, "poisson_ratio": 0.32, "elastically_stable": true, "elastic_constants_GPa": {"C11": 40.0, "C12": 14.8, "C13": 16.3, "C22": 43.5, "C23": 21.3, "C33": 23.9, "C44": 11.2, "C55": 11.2, "C66": 10.8, "C15": -4.7, "C25": -1.8, "C35": -2.1, "C46": -4.2}, "density_g_per_cm3": 4.26, "hydrostatic_bulk_modulus_GPa": 21.2, "bulk_modulus_bounds_GPa": [21.2, 23.6], "shear_modulus_bounds_GPa": [8.2, 10.3], "universal_anisotropy_index": 1.4, "bulk_over_shear_modulus": 2.42, "young_moduli_along_x_y_z_GPa": [27.9, 24.5, 11.1], "linear_compressibilities_along_x_y_z_per_TPa": [12.3, 4.27, 30.7], "longitudinal_sound_speed_km_per_s": 2.86, "transverse_sound_speed_km_per_s": 1.48, "mean_sound_speed_km_per_s": 1.65, "debye_temperature_K": 178, "minimum_lattice_thermal_conductivity_W_per_m_K": 0.42}, "measured": ["Measured: density 4.11 g/cm³.", "Measured: density 4.24 g/cm³."], "structure": {"cell": {"a": 6.105, "b": 10.106, "c": 8.301, "beta": 97.15}, "sites": [["Cs", "4e", 0.2453, 0.1976, 0.4857], ["Cs", "4e", 0.2528, 0.5886, 0.3324], ["C", "4e", 0.2675, 0.5708, 0.7389], ["O", "4e", 0.1331, 0.606, 0.8395], ["O", "4e", 0.2458, 0.044, 0.1688], ["O", "4e", 0.4252, 0.6487, 0.7073]], "relaxed_in": "r²SCAN", "starting_structure": "a calculated one from the Materials Project"}, "ground_state": {"method": "r²SCAN", "program": "dft", "energy_above_hull_meV_per_atom": 0, "magnetic_order": "none"}, "run_times": {"this_property": ["r²SCAN relaxation in a fixed cell for the elastic constants, 9 runs (24 atoms, 45 k-points): from 12 s (1 step) to 38 s (5 steps) on 16 vCPUs (AMD EPYC), summing to 4.0 min."]}}